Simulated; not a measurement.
{"formula": "AgAlGeTe4", "space_group": "I-4", "property": "electronic permittivity and Born charges", "method": {"name": "HSE06 perturbation theory, with the ions held, on the structure from r²SCAN+rVV10", "program": "dft", "known_error": "In our tests of HSE06 on 19 crystals without moments, the electronic permittivity was typically 2% from the measured one, and at worst 35% too low."}, "notes": ["Those differ slightly, which adds to the error of any difference between the runs, and can by itself fail a check.", "The indices and the reflectance, at normal incidence, hold well below the gap and above the vibrations, and the polarisability is by Clausius and Mossotti's relation. A single permittivity is a mean over directions, and the single index and the reflectance follow from the mean electronic permittivity. The principal indices are listed lowest first, and the birefringence is their spread.", "Tensors have x along a and y in the plane of a and b, and a Born tensor is that of the atom at its site's listed position, with a row for each direction of the field.", "The structure's stability wasn't tested in HSE06.", "The values leave out spin–orbit coupling.", "The remaining notes are on the crystal's structure and ground state.", "r²SCAN+rVV10 puts Cu's and Ag's filled d levels too high, so such a compound's gap is typically 0.6 to 1.1 eV too narrow, and can close.", "With spin–orbit coupling a gap in r²SCAN+rVV10 is usually too narrow, so it needn't be nearer the real one than the gap without."], "caution": "Some of these results are doubtful; see the notes after them.", "structure": {"cell": {"a": 6.124, "c": 11.541}, "sites": [["Ag", "2a", 0, 0, 0], ["Al", "2c", 0, 0.5, 0.25], ["Ge", "2b", 0, 0, 0.5], ["Te", "8g", 0.2221, 0.2534, 0.6381]], "relaxed_in": "r²SCAN+rVV10", "starting_structure": "a calculated one, made by putting other elements into a structure from the Materials Project or the Crystallography Open Database and relaxing it with the learned potential PET-OMat"}, "values": {"electronic_permittivity": 9.16, "refractive_index": 3.03, "principal_refractive_indices": [3.011, 3.011, 3.058], "birefringence": 0.047, "reflectance_below_the_gap": 0.253, "electronic_polarisability_Å3_per_formula_unit": 37.8, "electronic_permittivity_tensor": [[9.06, 0, 0], [0, 9.06, 0], [0, 0, 9.35]], "born_charges_e": [{"site": "Ag", "mean": 0.97, "tensor": [[1.03, -0.03, 0], [0.03, 1.03, 0], [0, 0, 0.85]]}, {"site": "Al", "mean": 2.48, "tensor": [[2.44, -0.65, 0], [0.65, 2.44, 0], [0, 0, 2.56]]}, {"site": "Ge", "mean": 2.36, "tensor": [[2.22, 0.39, 0], [-0.39, 2.22, 0], [0, 0, 2.64]]}, {"site": "Te", "mean": -1.45, "tensor": [[-1.86, 0.02, -0.3], [-0.13, -0.99, 0.38], [-0.3, 0.73, -1.51]]}]}, "ground_state": {"method": "r²SCAN+rVV10", "program": "dft", "energy_above_hull_meV_per_atom": 0, "magnetic_order": "none"}, "notes_on_the_results": {"notes": ["The field's first k-mesh was too coarse, so HSE06's response is from a finer one.", "Where the gap without exact exchange is narrow or closed, as it is here, HSE06's electronic permittivity can be far off."]}, "run_times": {"this_property": ["HSE06 single point (7 atoms, 36 k-points): 17 s on 16 vCPUs (Intel Xeon 6975P-C).", "HSE06 DFPT permittivity and Born charges with their ground state (7 atoms, 36 k-points): 9.5 min on 16 vCPUs (Intel Xeon 6975P-C).", "r²SCAN DFPT permittivity and Born charges with their ground state (7 atoms, 36 k-points): 45 s on 16 vCPUs (Intel Xeon).", "r²SCAN DFPT permittivity and Born charges with their ground state (7 atoms, 5×5×5 k-mesh, further k-points of its own for the field's response): 94 s on 4 vCPUs (AMD EPYC 9R45).", "HSE06 DFPT permittivity and Born charges with their ground state (7 atoms, 128 k-points, further k-points of its own for the field's response): 2.7 min on 32 vCPUs (AMD EPYC).", "Together these used 4.4 vCPU-hours."]}}